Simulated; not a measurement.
{"formula": "Rb2WF6", "space_group": "P-3m1", "property": "electric field gradients and quadrupole couplings", "method": {"name": "r²SCAN+U (U = 3 eV on W)", "program": "dft", "known_error": "In our tests on 74 crystals, none a known magnet or with a U, 83 quadrupole couplings lay typically 10% from the measured ones, but small ones can be far off, and in four salts with nearly degenerate d orbitals Fe's Mössbauer splittings were mostly 1.6 to 3 times too large."}, "notes": ["The gradients are for atoms at rest. Vzz is the tensor's principal value of largest size. A coupling is the size of eQVzz/h, for the isotope's tabulated quadrupole moment Q (Stone, IAEA, INDC(NDS)-0833, 2021).", "Spin–orbit coupling is left out, which can move the gradients at and beside W. In our tests it moved some heavy elements' by next to nothing, and Bi's in Bi₂Se₃ by over half.", "We haven't compared a gradient at W with measurement, so the known error doesn't cover it.", "The gradients are those of the magnetic state, whose order, uneven filling of the orbitals or slight distortion can give a site a gradient or an asymmetry that the structure's symmetry forbids. Where it makes a site's atoms differ, the largest is given. An NQR line leaves out the hyperfine field of that order, which would split it.", "The remaining notes are on the crystal's structure and ground state.", "The gap in r²SCAN+U may be too narrow, but a U on Mo or W can also open a gap in a crystal that is really a metal.", "The magnetic orders were compared without spin–orbit coupling, which is strong on W, and can change which is lowest.", "r²SCAN+U can choose the wrong magnetic order, or give one to a crystal that really has none."], "caution": "The crystal's structure or ground state is in some doubt; see the notes after the results.", "values": {"sites": {"Rb": {"Vzz_1e21_V_per_m2": -0.25, "asymmetry": 0.0, "Vzz_axis": "along c", "isotope": "87Rb", "quadrupole_coupling_size_MHz": 0.811, "highest_NQR_line_MHz": 0.406}, "W": {"Vzz_1e21_V_per_m2": 40.4, "asymmetry": 0.0}, "F": {"Vzz_1e21_V_per_m2": 7.98, "asymmetry": 0.32}}}, "structure": {"cell": {"a": 6.005, "c": 4.82}, "sites": [["Rb", "2d", "1/3", "2/3", 0.2978], ["W", "1a", 0, 0, 0], ["F", "6i", 0.1574, 0.8426, 0.7686]], "relaxed_in": "r²SCAN+U (U = 3 eV on W)", "starting_structure": "a calculated one, made by putting other elements into a structure from the Materials Project or the Crystallography Open Database and relaxing it with the learned potential PET-OMat"}, "ground_state": {"method": "r²SCAN+U", "program": "dft", "energy_above_hull_meV_per_atom": 0, "magnetic_order": "ferromagnetic", "kind_of_order_is_decided_in_this_method": false}, "notes_on_the_results": {"notes": ["The remaining notes are on the crystal's structure and ground state.", "The lowest calculated mixture of competing phases rests on the fitted energy of W, with which that metal's compounds are usually off by 0.1 eV for each of its atoms, and seldom by over 0.3. Alloys and other metal-rich compounds of W are left out in r²SCAN+U, and one of them might lower the mixture.", "The magnetic order is undecided, since the lowest states are too close to rank with confidence.", "The gap depends on the order: in r²SCAN+U and on the same k-points, another state, with opposed spins and no net moment, has a gap that is 0.06 eV wider.", "The electrons with a U may settle in several states, and this is the lowest that a search found in this cell."]}, "run_times": {"this_property": ["r²SCAN+U single point with electric field gradients (9 atoms, 252 k-points, spin-polarised): 28 s on 4 vCPUs (Intel Xeon)."]}}